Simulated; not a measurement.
{"formula": "NdCo2B2", "space_group": "I4/mmm", "property": "barrier to an atom's migration", "of": {"atom": "B", "mechanism": "vacancy", "path": "the easiest that leads in all three directions"}, "method": {"name": "r²SCAN in a supercell, on paths from nudged elastic bands in the learned potential PET-OMat", "program": "Our DFT code, with UPET 0.3.1 and ASE 3.30 for the paths", "known_error": ""}, "notes": ["The barrier is the least energy, above the lowest form of one isolated vacancy, at which the hops that were found join into one network in three directions. The energy to make the vacancy, its binding to other defects, and zero-point motion are left out.", "The supercell has 45 atoms and repeats every 9.1 Å, with the crystal's lattice held. The vacancy is neutral, since the crystal is a metal.", "Each energy has its own size correction, for the strain between the defect and its periodic copies, which the potential finds in a cell of 270 atoms.", "The search follows a limited number of forms and hops, and can miss a lower path.", "Fixed settings of the search for hops, unless a run says otherwise: BFGS relaxes the defect's forms to 0.015 eV/Å or for 150 steps, whichever comes first. Each hop is first relaxed halfway along, in up to 5 of the roomiest ways past the atoms in between. Only hops that may bear on a barrier, and a few more, get a band, by one of those ways. Another way gets one only if its middle lies below that band's top, so a lower way can be missed. A band starts with 5 to 9 images between its ends, and has springs of 1 eV/Å² and the improved tangent. FIRE moves it to 0.3 eV/Å or for 25 steps, and then, with its top image climbing and looser limits for the others, to 0.04 eV/Å or for 80 steps. A band that passes a resting place is split there. A top image that hasn't settled is then moved on its own, by BFGS. A hop is given up if its ends relax to other places, if over 0.12 eV/Å is left on its top image, or if an atom jumps over 2.2 Å between images. In a larger cell BFGS relaxes each form and saddle to 0.01 eV/Å or for 110 steps, with a saddle kept from moving along its unstable mode, or along its band if none is found. It counts as lost there if its fastest atom's distance to one of its 4 nearest neighbours changes by over 0.3 Å. Any band still running 120 minutes into the search is stopped, and so is any relaxation at 180 minutes.", "Fixed settings of the denser bands in PET-OMat: up to 12 hops that still have no saddle, and may decide the easiest path or the barrier that was asked for, get such bands from two starts, and keep the lower. Those have 7 to 35 images between their ends, whatever number the run has set, and springs of 5 eV/Å². FIRE moves them whole for up to 250 steps, and only then do their top images climb, by BFGS. They are given up 220 minutes into the search, and in this potential the search's other two limits on time are 180 minutes longer than usual.", "Fixed settings of DFT's correction of a hop: it takes up to 10 quasi-Newton steps, which start from the potential's force constants and move no atom over 0.2 Å. They end once the next is predicted to change the energy by under 0.02 eV, or 0.06 after the last that is allowed, and that change is added. A saddle whose first forces reach 0.15 eV/Å (rms) is also tested by a step off it, if any step is left.", "The remaining notes are on the crystal's structure and ground state.", "Nd is calculated as trivalent, with its 4f electrons held in the core, so their moment and levels are left out. Its PAW file is pslibrary's, regenerated with an added f projector that was set by agreement with VASP."], "caution": "Some of these results are doubtful; see the notes after them.", "structure": {"cell": {"a": 3.564, "c": 9.954}, "sites": [["Nd", "2a", 0, 0, 0], ["Co", "4d", 0, 0.5, 0.25], ["B", "4e", 0, 0, 0.3352]], "relaxed_in": "r²SCAN", "starting_structure": "a calculated one from the Materials Project"}, "values": {"barrier_in_all_three_directions_eV": 4.53, "hops_calculated_in_DFT": [{"between": "two B sites", "length_Å": 3.04, "saddle_above_the_lowest_form_eV": 4.25}, {"between": "two B sites", "length_Å": 3.28, "direction": "along c", "saddle_above_the_lowest_form_eV": 4.53}], "neighbours_of_the_moving_atom": {"at_the_limiting_saddle": "4 Nd at 2.66 Å and 8 Co at 2.98 Å", "nearest_other_atom_there": "B at 3.93 Å", "nearest_Nd_there_had_they_not_moved": "2.52 Å", "nearest_Nd_when_it_is_on_its_lattice_site": "5 at 3.01 to 3.34 Å"}, "size_correction_in_the_barrier_eV": 0.06, "by_the_learned_potential_alone": {"barrier_in_all_three_directions_eV": 4.11, "energies_along_the_limiting_hop_without_size_correction_eV": [0.0, 0.6, 2.74, 4.05, 2.98, 0.69, 0.0], "limiting_hop_bows_by_Å": 0.0}}, "ground_state": {"method": "r²SCAN", "program": "our DFT code", "energy_above_hull_meV_per_atom": 0, "magnetic_order_without_4f_moments": "none"}, "notes_on_the_results": {"notes": ["The potential's own figures, the neighbours at the saddle and the size corrections come from structures that the learned potential PET-OMat relaxed and DFT didn't. The potential was trained on PBE.", "For the vacancy and the saddle, DFT's energy is that of a structure which the potential relaxed and DFT didn't, since DFT's forces on it were already small.", "On the potential's vacancy and saddle, r²SCAN found forces of 0.08 eV/Å (rms), for which the change from relaxing, under 0.02 eV, was only estimated.", "Of 3 candidate hops, the potential has a finished band for each. With no correction for the cell's size, it has the limiting hop's top at 4.05 eV. The lowest hop that this calculation left to the potential is one of 3.56 Å along a, with its top at 4.19 eV.", "The easiest path, which crosses the crystal in the ab plane, takes 4.25 eV, by a calculation that rests partly on structures which only the potential relaxed.", "The potential's own barrier is rough, as any over 3 eV is, since a potential learns few cells that are so squeezed.", "In the supercell the potential has 4.01 eV for the saddle that limits its own easiest path, and on the same structures, with no atom moved, a second potential, MACE-MPA-0, has 3.88 eV.", "The remaining notes are on the crystal's structure and ground state.", "Learned potentials relaxed some other structures of this formula and put them higher, and DFT didn't calculate them, so one may still be lower."]}, "run_times": {"this_property": ["The learned potential PET-OMat, relaxations and nudged elastic bands for a vacancy's hops, then single points of the smaller cell in MACE-MPA-0 (44 atoms, at least 3 paths, minima and saddles relaxed again with 269 atoms): 6.0 min on 16 vCPUs (AMD EPYC).", "The learned potential PET-OMat, finite-difference Hessian to precondition DFT's steps, 3 runs (44 atoms): 18 to 27 s each on 4 vCPUs, summing to 71 s.", "Our DFT code, r²SCAN single point, 6 runs (44 atoms, 96 k-points): 19 to 79 s each on 16 vCPUs (AMD EPYC), summing to 5.7 min.", "Together these used 3.2 vCPU-hours."]}}